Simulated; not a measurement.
{"formula": "Na3PuV2S6", "space_group": "C2/m", "property": "effective masses", "method": {"name": "r²SCAN without spin–orbit coupling or phonons, as the bare bands' conductivity masses, averaged over each edge's carriers at 300 K", "program": "The DFT code and BoltzTraP2 26.3.1"}, "notes": ["A carrier's mass is the harmonic mean over directions.", "The distance to the next band is the least at one k-point, among the states within 0.1 eV of the edge.", "A density-of-states mass is that of one band with both spins which would hold as many carriers.", "The moments are held in their order, which a real crystal may have lost at 300 K. Another order, even of nearly the same energy, can halve or double a heavy mass.", "In reality an actinide's 5f bands are much changed by spin–orbit coupling and by correlation, which are left out, so the figures for any edge that is made of them are only a rough guide.", "Coordinates of k are in the reciprocal axes of the conventional cell.", "The remaining notes are on the crystal's structure and ground state.", "A partly filled 5f shell has several states in r²SCAN, and a calculation can end in one that is up to 0.1 eV per atom above the lowest, with another gap and another ranking of the magnetic orders.", "r²SCAN puts the filled 5f levels of plutonium too high and the empty ones too low, so the real gap may be much wider than r²SCAN's.", "r²SCAN can choose the wrong magnetic order, or give one to a crystal that really has none."], "caution": "Some of these results are doubtful; see the notes after them.", "structure": {"cell": {"a": 6.404, "b": 11.161, "c": 6.942, "beta": 108.21}, "sites": [["Na", "2a", 0, 0, 0], ["Na", "4g", 0, 0.3375, 0], ["Pu", "2d", 0, 0.5, 0.5], ["V", "4h", 0, 0.1663, 0.5], ["S", "4i", 0.2152, 0, 0.7148], ["S", "8j", 0.2504, 0.1791, 0.2873]], "relaxed_in": "r²SCAN", "starting_structure": "a calculated one from the Alexandria database"}, "values": {"electron_mass_mₑ": 15, "electron_masses_by_direction_mₑ": {"at 7° from a": 10, "along b": 14, "at 7° from the normal to the ab plane": 39}, "electron_density_of_states_mass_mₑ": 13, "effective_density_of_conduction_states_at_300_K_per_cm3": 1.2e+21, "conduction_bottom_at": "near k = (0.33, 1, −0.38)", "distance_to_the_next_conduction_band_of_its_spin_eV": 0.03, "distance_to_the_conduction_bottom_of_the_other_spin_eV": 1.34, "hole_mass_mₑ": 3.0, "hole_masses_by_direction_mₑ": {"along b": 2.1, "at 9° from the normal to the bc plane": 2.7, "at 9° from c": 7.5}, "hole_density_of_states_mass_mₑ": 4.1, "effective_density_of_valence_states_at_300_K_per_cm3": 2.1e+20, "valence_top_at": "near k = (0.01, 0.37, −0.5)", "distance_to_the_next_valence_band_of_its_spin_eV": 0.18, "distance_to_the_valence_top_of_the_other_spin_eV": 1.33}, "ground_state": {"method": "r²SCAN", "program": "dft", "energy_above_hull_meV_per_atom": 3, "magnetic_order": "ferromagnetic"}, "notes_on_the_results": {"notes": ["HSE06 puts the conduction bottom at zone-boundary point k = (0, 1, 0), so the electrons' masses may differ from these.", "HSE06 puts the valence top at Γ, so the holes' masses may differ from these.", "The gap of these bands, 0.11 eV, is well under HSE06's, 0.89, so their edges may be other states than the real ones, or have other shapes.", "The real crystal may be a metal, without these band edges.", "The remaining notes are on the crystal's structure and ground state.", "The ground state's moments on plutonium are the spins alone, without the orbital moments that spin–orbit coupling brings. The real moments on plutonium, and their order, may be quite different, or they may vanish."], "on_the_method": {"known_error": "We have no test on magnets or on bands as narrow as its electrons' and holes', whose masses depend strongly on the functional, and whose real carriers often hop as small polarons."}}, "run_times": {"this_property": ["r²SCAN single point with band energies, 6 runs (12 atoms, 8×8×8 k-mesh, spin-polarised): from 3.1 min (bands at 77 k-points) to 4.0 min (bands at 290 k-points) on 16 vCPUs (Intel Xeon), summing to 22 min.", "BoltzTraP2, band interpolation and Boltzmann transport (12 atoms, 8 bands, 591 irreducible k-points): 12 s on 4 vCPUs (AMD EPYC).", "Together these used 5.8 vCPU-hours."]}}